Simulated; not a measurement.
{"formula": "SmPt2Si2", "space_group": "P4/nmm", "property": "surface energy and work function", "of": {"face": "(1 0 1)", "terminations": ["PtSi, with PtSi at 0.49 Å and PtSi at 1.45 Å beneath it as cut", "2 Sm, with PtSi at 0.97 Å beneath it as cut"]}, "method": {"name": "r²SCAN on a slab", "program": "our DFT code", "known_error": "In our r²SCAN tests, work functions were 0.2 eV too low on average and up to 0.7 (37 faces of 16 crystals), and five elements' mean surface energies within 21% of measurement; compounds' are untested."}, "notes": ["The surface stress is rough: in our test on one face of a metal, it went from 0.8 to 1.9 N/m with the mesh and the thickness.", "The cut breaks 17.7 Sm–Pt (3.22 to 3.27 Å), 17.7 Sm–Si (3.20 to 3.22 Å), 8.9 Pt–Si (2.43 to 2.48 Å) and 4.4 Pt–Pt (2.99 Å) bonds per nm², for the two new faces together.", "The slab's two sides differ, so its energy and stress are their means, and any pair of numbers is in the order of the terminations.", "The slab is bare and stoichiometric. A learned potential (PET-OMat) chose its cut and starting positions, from which r²SCAN relaxed it, with its middle held. A reconstruction may have been missed, and no other thickness was tried.", "The values leave out spin–orbit coupling.", "The remaining notes are on the crystal's structure and ground state.", "Sm is calculated as trivalent, with its 4f electrons held in the core, so their moment and levels are left out. Its PAW file is pslibrary's, regenerated with an added f projector that was set by agreement with VASP.", "The ground state's values with spin–orbit coupling are our DFT code's without it, plus the changes that VASP finds in r²SCAN, since our DFT code can't add it with our PAW files that hold 4f electrons in the core."], "values": {"mean_surface_energy_J_per_m2": 1.53, "work_function_eV": [4.98, 2.4], "mean_tensile_surface_stress_averaged_over_directions_N_per_m": 1.3, "outer_atoms_move_out_from_slab_middle_A": [{"Si": -0.09, "Pt": -0.43}, {"Sm": -0.3}]}, "structure": {"origin_choice": 2, "cell": {"a": 4.224, "c": 9.8}, "sites": [["Sm", "2c", 0.25, 0.25, 0.255], ["Pt", "2a", 0.75, 0.25, 0], ["Pt", "2c", 0.25, 0.25, 0.6219], ["Si", "2b", 0.75, 0.25, 0.5], ["Si", "2c", 0.25, 0.25, 0.868]], "relaxed_in": "r²SCAN", "starting_structure": "a calculated one from the Materials Project", "slab": {"atoms": 30, "thickness_A": 11.6, "surface_cell": {"a": 4.22, "b": 10.67, "gamma": 90.0}}}, "ground_state": {"method": "r²SCAN", "program": "our DFT code", "energy_above_hull_meV_per_atom": 0, "magnetic_order_without_4f_moments": "none"}, "notes_on_the_results": {"notes": ["Another cut of this face gives 1.49 J/m².", "Another cut of this face gives 1.51 J/m²."]}, "run_times": {"this_property": ["The learned potential PET-OMat, first guess at the structure, which DFT may not use (10 atoms): 11 s on 4 vCPUs (Intel Xeon).", "The learned potential PET-OMat, screening and relaxations of candidate slabs, 4 runs (at most 112 atoms): from 26 s (1 face) to 4.1 min (13 faces) on 16 vCPUs, summing to 5.8 min.", "Our DFT code, r²SCAN relaxation in a fixed cell, 6 runs (cell with vacuum): from 18 s (20 atoms, 81 k-points, 4 steps) to 2.0 min (60 atoms, 20 k-points, 6 steps) on 16 vCPUs (AMD EPYC), summing to 5.3 min.", "Our DFT code, r²SCAN single point, 8 runs: from 9 s (10 atoms, 1,183 k-points) to 1.7 min (60 atoms, 42 k-points, cell with vacuum) on 16 vCPUs (AMD EPYC), summing to 5.2 min.", "Our DFT code, r²SCAN single point, 2 runs (10 atoms): 36 s (1,248 k-points) and 50 s (1,326 k-points) on 4 vCPUs.", "Our DFT code, r²SCAN single point (30 atoms, 78 k-points, cell with vacuum): 4 s on one H100 GPU.", "Together these used 4.5 vCPU-hours and 4 s of an H100.", "These runs were for 6 cuts of its faces together."]}}